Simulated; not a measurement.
{"formula": "La4Si2O7S3", "space_group": "I4_1/amd", "property": "point defect", "of": {"defect": "S vacancy", "site": ["S", "4a", 0, 0.75, 0.125]}, "method": {"name": "DD-RSH-CAM supercell at one k-point, with the atoms held where r²SCAN left them after a search in PBEsol, and corrected for its size", "program": "VASP 6.6.1, with our DFT code for the band gap and the permittivities, and pydefect 0.10.1 for the correction", "known_error": "Seven anion vacancies' levels were 0.2 eV from measured ones on average."}, "notes": ["In our tests on nine oxides of Zn, Cd or main-group metals, DD-RSH-CAM's gap was always wider than the measured one, by 0.7 eV on average. So this gap may be too wide, and levels may lie nearer one edge or both than is given.", "The remaining notes are on the crystal's structure and ground state.", "The gap in r²SCAN is typically 20 to 30% too narrow, by our tests."], "caution": "Some of these results are doubtful; see the notes after them.", "structure": {"origin_choice": 2, "cell": {"a": 12.159, "c": 14.443}, "sites": [["La", "16g", 0.1709, 0.4209, 0.875], ["La", "16h", 0, 0.0124, 0.3424], ["Si", "16h", 0, 0.1266, 0.0977], ["O", "8e", 0, 0.25, 0.1435], ["O", "16h", 0, 0.0264, 0.1742], ["O", "32i", 0.1164, 0.11, 0.044], ["S", "4a", 0, 0.75, 0.125], ["S", "4b", 0, 0.25, 0.375], ["S", "16f", 0.3506, 0, 0]], "relaxed_in": "r²SCAN", "starting_structure": "a measured one from the Crystallography Open Database"}, "values": {"host_band_gap_eV": 4.43, "stable_charges": [2, 1, 0], "further_charges_may_be_stable": true, "transition_levels": [{"charges": "+2/+1", "above_valence_band_eV": 2.99, "below_conduction_band_eV": 1.44}, {"charges": "+1/0", "above_valence_band_eV": 3.81, "below_conduction_band_eV": 0.62}]}, "ground_state": {"method": "r²SCAN", "program": "our DFT code", "energy_above_hull_meV_per_atom": 0, "magnetic_order": "none"}, "notes_on_the_results": {"notes": ["Charges from +2 to 0 were calculated, in a supercell of 64 atoms whose images lie 11.2 Å apart. There, at one mean-value k-point, away from Γ, VASP relaxed seven defect structures with PBEsol, and then, with r²SCAN, the best at each charge that the defect held. A relaxation stops, often at its first step in the second functional, once it is predicted to gain under 4 meV more in the first or 8 meV in the second, and that gain is counted. One that runs out of steps may have up to 50 meV left. The size correction (after Kumagai and Oba) uses a static permittivity of 17.3 to 18.4 by axis. Of three sites it is on the one that is lowest at a charge of +2, by 1.05 and 1.06 eV in PBEsol. Its other charges were started only there, and on another site its levels may differ.", "VASP then ran DD-RSH-CAM on three of the defect's structures and on the perfect cell, with the atoms held. Those are the states that were stable in r²SCAN or might become so, and the hybrid hasn't tested any other charge. The valence-band top is the perfect cell's highest level, moved by r²SCAN's step from its k-point to the true top, and the gap of 4.4 eV is DD-RSH-CAM's by our DFT code. DD-RSH-CAM's share of exact exchange falls from 100% at short range to 21% at long range, which is the inverse of the crystal's electronic permittivity, and is half way between at 0.4 Å.", "As the Fermi level rises through the gap, the defect's charge goes from +2 to +1, then 0. (+2/+1) lies 2.99 eV above the valence-band top and 1.44 eV below the conduction-band bottom. (+1/0) lies 3.81 eV above the valence-band top and 0.62 eV below the conduction-band bottom. No negative state was found to be stable in the gap.", "Counting from the valence-band top, the study from r²SCAN's energies, in HSE06's gap of 3.7 eV, has (+2/+1) at 2.50 eV; (+1/0) at 3.31 eV. That puts (+2/+1) 1.24 eV and (+1/0) 0.43 eV below HSE06's conduction-band bottom.", "At a charge of +2, its 4 nearest La (at first 2.94 Å away) move about 0.2 Å outwards, its 12 nearest O (at first 3.29 to 3.43 Å away) move about 0.15 Å inwards, and its 4 nearest Si (at first 3.55 Å away) move about 0.1 Å inwards. At a charge of +1, with one unpaired electron and 73% of the atoms' spin on four La, its 4 nearest La (at first 2.94 Å away) move about 0.1 Å outwards, its 12 nearest O (at first 3.29 to 3.43 Å away) move about 0.05 Å inwards, and its 4 nearest Si (at first 3.55 Å away) move about 0.05 Å inwards. At a charge of 0, its 4 nearest La (at first 2.94 Å away) move about 0.05 Å outwards, its 12 nearest O (at first 3.29 to 3.43 Å away) move about 0.05 Å inwards, and its 4 nearest Si (at first 3.55 Å away) move by under 0.05 Å on average.", "Much of the conduction-band bottom lies on La, whose 4f levels r²SCAN misplaces, so the defect's levels are less sure than usual. No run was made at a negative charge, since the search stops where PBEsol shows no level of the defect's own for more electrons, so such a state isn't ruled out."]}, "run_times": {"this_property": ["Our DFT code, r²SCAN DFPT permittivity and Born charges with their ground state (64 atoms, 16 k-points, further k-points of its own for the field's response): 81 s on 16 vCPUs (AMD EPYC).", "Our DFT code, RPA@r²SCAN dielectric matrix at one q-point with its ground state (64 atoms, 1 k-point, 4,454 empty bands, 100 eV screening cutoff): 14 min on 16 vCPUs (Intel Xeon).", "Our DFT code, DD-RSH-CAM single point (64 atoms, 2×2×2 k-mesh): 6.0 min on 32 vCPUs (Intel Xeon).", "Our DFT code, DD-RSH-CAM's screened stand-in single point with band energies (64 atoms, 2×2×2 k-mesh, bands at 1 k-point): 9.5 min on 32 vCPUs (Intel Xeon).", "Our DFT code, r²SCAN single point (64 atoms, 2×2×2 k-mesh): 18 s on 4 vCPUs (AMD EPYC 9R45).", "Our DFT code, HSE06 single point with band energies (64 atoms, 2×2×2 k-mesh, bands at 1 k-point): 7.5 min on 32 vCPUs (Intel Xeon).", "Our DFT code, r²SCAN single point with band energies (64 atoms, 16 k-points, bands at 4 k-points): 15 s on 16 vCPUs (Intel Xeon).", "Our DFT code, r²SCAN DFPT Γ-point phonons, permittivity and Born charges with their ground state (64 atoms, 16 k-points, further k-points of its own for the field's response): 5.3 min on 16 vCPUs (AMD EPYC).", "pydefect, finite-size charge corrections, 9 runs: 2 to 3 s each on 4 vCPUs (AMD EPYC), summing to 21 s.", "Its runs, timed or not, include those on the perfect crystal, and the semilocal search for the defect's structures."]}}